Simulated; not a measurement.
{"formula": "CsBi4Te6", "space_group": "C2/m", "property": "the band gap in the modified Becke–Johnson potential, a semilocal stand-in for a hybrid", "method": {"name": "the mBJ potential, starting from the crystal as relaxed in r²SCAN+rVV10", "program": "VASP 6.6.1", "run_in": "mBJ", "in_general": "Tran and Blaha's potential (2009) is made for gaps. It is self-consistent on the ground state's structure and magnetic order, without spin–orbit coupling. In our tests against measured gaps, it erred by 0.2 eV without bias for 29 common s–p semiconductors, where r²SCAN was 0.55 too low. mBJ averaged 0.7 too low for wide-gap insulators, 0.4 for empty d shells and 1.3 for copper(I). Open d shells can be far off. VASP gives the potential and its levels, and our own scripts find the band edges.", "caveats": ["The authors of mBJ fitted its two parameters to the measured band gaps of 23 solids, and this crystal may have been among them."]}, "values": {"band_gap_in_mBJ_in_eV": 0.63, "excess_of_the_least_direct_gap_over_the_band_gap_in_mBJ_in_eV": 0.02}, "structure": {"cell": {"a": 52.026, "b": 4.397, "c": 14.53, "beta": 101.23}, "sites": [["Cs", "4i", 0.0542, 0, 0.0111], ["Cs", "4i", 0.3129, 0, 0.9845], ["Bi", "4i", 0.0149, 0, 0.2931], ["Bi", "4i", 0.0404, 0, 0.6387], ["Bi", "4i", 0.1359, 0, 0.2515], ["Bi", "4i", 0.1634, 0, 0.5912], ["Bi", "4i", 0.2646, 0, 0.2431], ["Bi", "4i", 0.2873, 0, 0.5894], ["Bi", "4i", 0.3848, 0, 0.223], ["Bi", "4i", 0.4105, 0, 0.5605], ["Te", "4i", 0.0808, 0, 0.2882], ["Te", "4i", 0.1055, 0, 0.6006], ["Te", "4i", 0.1244, 0, 0.9186], ["Te", "4i", 0.2027, 0, 0.2576], ["Te", "4i", 0.2251, 0, 0.575], ["Te", "4i", 0.2393, 0, 0.8976], ["Te", "4i", 0.3242, 0, 0.2592], ["Te", "4i", 0.346, 0, 0.5721], ["Te", "4i", 0.3775, 0, 0.8881], ["Te", "4i", 0.4418, 0, 0.2182], ["Te", "4i", 0.4665, 0, 0.5345], ["Te", "4i", 0.4922, 0, 0.8523]], "relaxed_in": "r²SCAN+rVV10", "starting_structure": "a measured one from the Crystallography Open Database"}, "notes_on_the_results": {"notes": ["Band gap in mBJ, by VASP, on the structure that r²SCAN+rVV10 gave: 0.63 eV, indirect, from Γ to a point near k = (0.31, 0, −0.18). At their nearest, the two edges' k-points lie 0.08 Å⁻¹ apart. The least direct gap is 0.65 eV, at a point near k = (0.52, 0, −0.04). Here k is in the reciprocal axes of the conventional cell.", "The potential's strength c, which follows from the cell's mean of |∇ρ|/ρ, is 1.21. Becke and Johnson's own potential has c = 1.", "Band gap in r²SCAN+rVV10 itself, by our DFT code in the ground state: 0.54 eV, indirect, from Γ to a point near k = (0.45, 0, −0.16)."]}, "run_times": {"this_calculation": ["VASP, mBJ ground state and band-edge search (44 atoms, 40 k-points): 1.8 h on 60 vCPUs (AMD EPYC)."]}}